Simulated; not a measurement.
{"film": "Ru", "face": "Ru(0001)", "precursor": "Ru(Me-amd)2(CO)2", "co_reactants": ["AlH3(N(CH3)3)"], "abbreviations": {"HMe-amd": "N,N'-dimethylacetamidine, C4H10N2", "Me-amd": "N,N'-dimethylacetamidinate, C4H9N2"}, "about": "A calculated cycle of thermal atomic layer deposition (ALD), in growth on one face of the film itself, so it says nothing of nucleation on another material. Its values are calculated, and use a measurement only where they say so. The precursor and the process may never have been tried, and volatility wasn't calculated. * marks an adsorbed species, (g) a gas and (s) a solid. Formulas show which atoms are joined, and no multiple bonds.", "caveat": "In rev-vdW-DF2's tests of this slab with Cl, CO and an adatom, a finer k-mesh than the energies' moved an energy of adsorption by up to 0.01 eV (0.5%), a wider cell (where the site was the same) by 0.01 eV (0.6%), and more held layers by 0.07 eV (3.3%), where the percentages are of those energies' mean size.", "series": ["Thermal ALD on Ru(0001) with AlH3(N(CH3)3), in which the metal's precursor changes", "Thermal ALD on Ru(0001) from Ru(Me-amd)2(CO)2, in which the co-reactant changes", "Thermal ALD from Ru(Me-amd)2(CO)2 and AlH3(N(CH3)3), in which the film or its face changes"], "conditions": "Ru(Me-amd)2(CO)2 at 10 Pa for 2 s, then AlH3(N(CH3)3) at 100 Pa for 10 s, each followed by 5 s in vacuum.", "method": {"slab": "The slab was cut from the crystal at rev-vdW-DF2's lattice (a = 2.711, c = 4.276 Å), and is 6.4 Å thick, with its lowest 50% of atoms held.", "dft": "Plane-wave PAW DFT in our DFT code. Each adsorbed fragment and each step was calculated alone on a slab about 11 to 14 Å wide. Learned potentials proposed poses and paths, and rev-vdW-DF2 gave the structures and the adsorbates' harmonic vibrations. r²SCAN+rVV10, optB88-vdW and RPBE are single points on those. optB88-vdW is close kin to rev-vdW-DF2, so their agreement shows little. RPBE has no dispersion, and can leave a molecule unbound on those structures, which acts as a false barrier to its landing, so its kinetics means little for bulky precursors.", "network": "The steps were listed by rule: the loss of each ligand, the scissions of small fragments, chosen transfers of H and of ligands, and the ways to volatile products. A step outside that list may be faster. A metal complex or silane that any of our cycles doses is taken only in the pose in which it lands, even where a step makes it on the face. Some have a form that is lower by 0.2 to about 2 eV, so such a step can be far too slow. A larger ligand breaks down only by the one or two routes that a rough search with the learned potential PET-MAD found easiest, and takes H in one order. That choice matters: for one Ru precursor, adding other cycles' carbon fragments cut the growth 7 to 600 times, and the precursor's own deposition thousands of times. The co-reactant by itself runs on all this cycle's steps, which depend on the precursor's ligands, so its own deposit, and whether growth counts as self-limited, can differ greatly between cycles on one face.", "rates": "Harmonic transition-state theory, on the adsorbates' own modes less a saddle's lowest, with those under 50 cm⁻¹ raised to that, and ideal gases with their full entropy. There's no tunnelling, and equivalent paths count once. Diffusion and a molecule's landing in its adsorbed state are assumed to have no barrier. An atom joins or leaves a solid, with no barrier, as a bare adatom. On a flat face a lone one usually lies well above the solid, so the last ligand may leave more easily at a real step or island. A metal atom can also do so with one of the face's O, as at a kink, and in a further run with one halogen. Either can give etching, which may or may not be real. Where DFT's layers of a compound film's own elements, or of Al or Zn, gather into islands, atoms also pass straight between those and the solids, which can speed etching as well as growth, though a step's values are a lone adatom's. Other atoms first have to leave theirs.", "simulation": "Our own mean-field rate equations, with 15 sites a nm² and nothing fitted to measurements, ran from the clean face for up to 100 cycles. Residues can go on building up for thousands, so even a growth that isn't marked as still changing may later fall, or stop. By-products never return, one with a metal, Si or B but no C or H leaves no faster than its vapour pressure in that functional allows (where it isn't also a reactant, and the calculated solids and 100 Pa of O2 can make it up; RPBE's is often many powers of ten above the others', and can give false etching), and the face keeps its structure. In a cycle, residues stay on top and block the face, and a solid that their chemical potentials favour is only noted. The precursor was also run by itself, on the steps that all its cycles on this face share, and once more with its metal's carbides, nitrides, oxides and phosphides free to grow and one atomic layer of the film within reach. Any carbon of its own can also become graphite, with no barrier, in a third such run, and in no other. In those three its own O, and its N except on a nitride, are crowded as its other fragments are. No other solid has a surface of its own, so the model can miss the growth of an oxide that ends a real window. The cycles ended sooner only where they repeated exactly, or were very slow to integrate. Any others are marked as still changing if their deposit varied by over 5% plus 0.005 atoms a nm² in the last 30, unless they swing. A swing's mean can depend on the time steps. Bare foreign adatoms that are under 1e-20 a site name no solid, unless the face also holds islands of them, or bare carbon chains.", "crowding": "A fragment's binding weakens as in DFT's layers of it, or of one with the same two or more atoms other than H, and steeply beyond the densest, which a small cell can make too sharp for a large ligand. Any other, and NH3, is raised by the layer's spreading pressure times its van der Waals footprint, and if it's volatile by at most its binding. Any attraction in DFT's layers is left out, unless single atoms gather into islands. A gas with a calculated vapour pressure counts as volatile above 1e-4 Pa, a sharp switch that can itself start or stop the growth. Only this cycle's own layers lend their curves, so another cycle on this face may crowd the same fragment differently. A molecule that may lie on top of the layer takes almost no room, so one that evaporates slowly can pile up past a layer. A metal complex's saddle is raised as its reactants are, and any other by the mean of its two sides. There are no hydrogen bonds between unlike species, so NH3 and H2O are hindered too much. In 5678 of our rev-vdW-DF2 calculations of a fragment or a saddle in a layer of another, made after this rule was chosen, the mean rise was 0.52 eV, and 0.80 eV by this rule, whose mean error was 0.50 eV (77% of the rises' mean size). 40% of those layers were of O, CO, Cl or F, and 75% on pure metals. A full layer can jam, since a step's products need their whole size in it, which can give a false lack of growth. Growth can be very sensitive to those sizes: making one residue 7% smaller cut one cycle's a hundredfold, and giving fragments that differ only in H their own sizes, in place of one, moved some onsets by over 200 K, in several functionals alike. The model also assumes that H crowds only H, that bare metal atoms crowd only each other, that a co-reactant's own O, N, halogen, Si, B, Al or Zn species crowd only each other (but for O beside a halide or oxide precursor), and that all the rest crowd each other. In DFT's layers those groups do crowd each other. The assumption stands in for a real layer's defects and for reactions on top of it, so the groups' amounts can add up to more than a real face holds. One further run has a single group. Where a layer was calculated in two cells, and its lone fragment binds more strongly in the wider one than in the narrower, that gain counts as part of the crowding here, also for the fragments that take its curve, and so isn't in the printed steps. Once off its Al, the alane's amine is crowded with the precursor's residues, on its own layer's curve, but is raised by at most its binding."}, "checks_against_measurements": ["This model missed our pass mark against published processes (70% of each outcome right, and temperatures within 50 K, better than guessing their median and 75% in order). So did an earlier version, whose cases guided its changes. It ran at its own doses, on flat faces, and is fitted to no case, but wasn't built blind to any. Growth counted, self-limited or not, at any temperature that the paper tried, unless one foreign solid stayed favoured. The figures are rev-vdW-DF2's. Its new cases are too few for a pass. Of 6 processes that grew the metal, it grew it in 3, but all of those are just old cases with one more dose. In 6 that grew an oxide or a nitride, it grew no metal, but nothing else either. For 7 precursors, its temperatures of decomposition were a mean 219 K from the published ones (42% of the absolute temperature; +162 K with its sign), or 120 K (23%; +40 K) if their carbon can become graphite, against 85 K for guessing their median. Many of the published ones are only upper bounds, and one is disputed. On the old cases, which are no test of the changes, it grew the metal in 19 of the 24 that did (RPBE in 4, and rev-vdW-DF2 in 2 if every adsorbate crowds every other), and wrongly in 3 of the 11 that didn't. It was off by 78 K (16%; +58 K) in 18 lowest reported temperatures of growth, against 47 K for guessing, and by 267 K (50%; +255 K) in 8 of decomposition, or 126 K (24%; +37 K) with graphite, against 86 K. Temperatures outside 50 to 650 °C count as those ends, and without graphite 9 of the 15 precursors didn't decompose below 650 °C. Most of the processes that grew the metal burn the ligands of Ru, Rh or Ir, and none confirms the model's growth from a chloride, or of a silicide or an aluminide.", "Against the tabulated enthalpies of 26 whole reactions of 12 precursors (halides, carbonyls and RuO₄), for each molecule of precursor, the mean absolute error was 1.57 eV (47% of the mean size) in rev-vdW-DF2, 1.59 (47%) in r²SCAN+rVV10, 1.94 (57%) in optB88-vdW and 1.76 (52%) in RPBE. Every one was too far uphill in every method, so the methods' spread doesn't show this error. VASP repeated three of them in all but RPBE, and was a further 0.05 to 0.36 eV uphill (2% to 13% of the error). In rev-vdW-DF2, 93 differences between them of over 0.3 eV (5.1 on average) were 15% off, and 95% had the right sign. So rev-vdW-DF2 missed our pass mark (0.5 eV and 15%). For 3 that burn two precursors' ligands, the mean absolute error was 5.53 eV (8.9% of the mean size) in rev-vdW-DF2, 4.46 (7.1%) in r²SCAN+rVV10, 5.67 (9.1%) in optB88-vdW and 4.88 (7.8%) in RPBE. So rev-vdW-DF2 missed our pass mark (the same).", "Against 15 barriers of small molecules on Ru, Rh, Ir and NiAl, derived from measurements (three are those of functionals that match molecular beams, one of them RPBE), the mean absolute error was 0.41 eV (46% of the mean size) in rev-vdW-DF2, 0.50 (55%) in r²SCAN+rVV10, 0.35 (39%) in optB88-vdW and 0.16 (18%) in RPBE. On average rev-vdW-DF2 put the 7 from the gas 0.56 eV (77%) too low, the 5 splittings on the surface 0.29 eV (31%) too low and the 3 recombinations 0.28 eV (22%) too high. In rev-vdW-DF2, 29 differences between them of over 0.2 eV (0.87 on average) were 58% off, and 86% had the right sign. So rev-vdW-DF2 missed our pass mark (0.2 eV and 25%, with differences under 50% off and 85% right in sign). RPBE met it. Trends between faces are barely tested. No measured case had a halogen, a precursor or a large ligand, or was on Mo or a silicide.", "Against 9 binding energies of H, O and small molecules on Ru, Rh and Ir, derived from measurements, the mean absolute error was 0.33 eV (29% of the mean size) in rev-vdW-DF2, 0.49 (43%) in r²SCAN+rVV10, 0.33 (29%) in optB88-vdW and 0.29 (25%) in RPBE. In rev-vdW-DF2, all of them were too strong. RPBE's error is mostly that of NH₃ and two alkanes, which it binds too weakly or not at all. In rev-vdW-DF2, 7 differences between them of over 0.2 eV (0.61 on average) were 25% off, and 100% had the right sign. So rev-vdW-DF2 missed our pass mark (0.2 eV and 25%, with differences under 50% off and 85% right in sign). Trends between faces are barely tested. No measured case had a halogen, a precursor or a large ligand, or was on Mo or a compound."], "this_network": {"fragments": 107, "steps": {"with a saddle": 157, "with no saddle on their lowest proposed path": 3, "with an estimated top": 1}, "layers": 19}, "how_steps_are_given": "Each functional's list is the reaction energy and the barrier (electronic, in eV), and log10 of the rate constant per second at 200, 300 and 400 °C. All are for the bare face, and count from reactants that lie apart, so crowding changes them. A rate is the constant times each reactant's coverage, and a landing's is for one site at its dose's pressure. The bonds and the prefactor are rev-vdW-DF2's, and the prefactor goes with the electronic barrier at 300 °C. The lists of fastest steps rank only scissions, chosen transfers and desorption, and not additions or most other reverse steps, which may be faster.", "cycle": {"simulation": "rev-vdW-DF2's at 300 °C", "outcome": "the cycles deposit an excess of the co-reactant's metal, off the film's composition, with solid AlN favoured; the co-reactant by itself, from the clean face, goes on depositing its own metal", "its last cycle's balance for each Ru atom, to two figures, without traces but with side reactions, which an endless supply of gas can make huge": "Ru(Me-amd)2(CO)2(g) + 1.2e+06 AlH3(N(CH3)3)(g) → 1.2e+06 Al(s) + Ru(s) + 0.65 AlH2(Me-amd)(g) + 1.2e+06 N(CH3)3(g) + 2.6 C2H4(g) + 4 HCN(g) + 2 CO(g) + 1.9e+06 H2(g)", "doubt": "For its gases to leave at 300 °C, the model's crowding has to weaken their binding: AlH2(Me-amd)'s by at least 1.5 eV. On a real face they may stay, or react in another way.", "route": "One closed route along that cycle's net flows, for one unit of Ru. Others run beside it, so its net reaction needn't be the balance.", "net": {"reaction": "Ru(Me-amd)2(CO)2(g) + 2 AlH3(N(CH3)3)(g) → Ru(s) + 2 AlH2(Me-amd)(g) + 2 N(CH3)3(g) + 2 CO(g) + H2(g)", "electronic energy, and free energy at 200, 300 and 400 °C with each gas at 1 bar, in eV": {"rev-vdW-DF2": [0.61, -2.44, -3.01, -3.58], "r²SCAN+rVV10": [0.8, -2.25, -2.82, -3.39], "optB88-vdW": [0.71, -2.34, -2.91, -3.48], "RPBE": [-0.25, -3.3, -3.87, -4.44]}, "agreement": "The functionals agree on the sign at 300 °C, where they differ by up to 1.05 eV, or 33% of its mean size.", "by_other_methods": {"about": "Enthalpy at 298 K, partly from measurement. The gases and the solid's free atoms are in each method, in Gaussians, with rev-vdW-DF2's vibrations. The atoms condense by their elements' measured enthalpies of sublimation (CRC Handbook, 2000), and a compound forms from its elements in rev-vdW-DF2. It has no spin–orbit coupling, whose lowering of a heavy atom would put deposition further downhill. No rate or simulation uses it. Against the tabulated enthalpies of 12 reductions of gaseous halides and oxides by H₂, the mean absolute error was 0.46 eV (20% of the mean size) in ωB97M-V, 0.55 (23%) in ωB97M(2) and 0.35 (15%) in CCSD(T). So ωB97M-V missed our pass mark (0.5 eV and 15%). On the 26 reactions by which the slabs' methods were checked, the mean absolute error was 0.72 eV (21% of the mean size) in ωB97M-V, 0.85 (25%) in ωB97M(2) and 0.32 (9.4%) in CCSD(T). On the 3 that burn ligands, the mean absolute error was 1.68 eV (2.7% of the mean size) in ωB97M-V, 1.68 (2.7%) in ωB97M(2) and 0.32 (2.1%) in CCSD(T) (on the 1 that gave a value). No scored case had Rh or Ir.", "enthalpy_at_25_°C_eV": {"CCSD(T)": -0.14, "ωB97M-V": -0.72, "ωB97M(2)": 0.15}}}, "doses": [{"dose": "Ru(Me-amd)2(CO)2", "sum": "Ru(Me-amd)2(CO)2(g) + 2 AlH* → Ru(s) + 2 AlH(Me-amd)* + 2 CO(g)", "steps": [{"step": "Ru(Me-amd)2(CO)2(g) → Ru(Me-amd)2(CO)2*", "rev-vdW-DF2": [-4.72, 0.0, 3.6, 3.6, 3.6], "r²SCAN+rVV10": [-5.53, 0.0, 3.6, 3.6, 3.6], "optB88-vdW": [-4.61, 0.0, 3.6, 3.6, 3.6], "RPBE": [-0.78, 0.0, 0.0, -1.4, -2.3]}, {"step": "Ru(Me-amd)2(CO)2* → Ru(Me-amd)(CO)2* + Me-amd*", "note": "Its top is the highest of several saddles.", "rev-vdW-DF2": [-0.67, 0.33, 10.3, 10.9, 11.4], "r²SCAN+rVV10": [-0.61, 0.4, 9.6, 10.3, 10.9], "optB88-vdW": [-0.58, 0.22, 11.4, 11.9, 12.2], "RPBE": [-0.78, 0.0, 13.0, 13.1, 13.1], "bonds_at_the_saddle": "Ru–N 2.71 Å", "log10_prefactor": 13.8}, {"step": "Ru(Me-amd)(CO)2* → Ru(Me-amd)(CO)* + CO*", "rev-vdW-DF2": [0.04, 0.51, 7.8, 8.8, 9.5], "r²SCAN+rVV10": [0.01, 0.49, 8.0, 9.0, 9.6], "optB88-vdW": [-0.08, 0.45, 8.4, 9.3, 9.9], "RPBE": [-0.53, 0.31, 9.9, 10.5, 10.9], "bonds_at_the_saddle": "Ru–O 2.88 Å", "log10_prefactor": 13.2}, {"step": "Ru(Me-amd)(CO)* → Ru(CO)* + Me-amd*", "rev-vdW-DF2": [0.25, 0.49, 8.0, 8.9, 9.6], "r²SCAN+rVV10": [0.22, 0.5, 7.9, 8.8, 9.4], "optB88-vdW": [0.31, 0.5, 8.0, 8.9, 9.5], "RPBE": [0.23, 0.44, 8.6, 9.4, 9.9], "bonds_at_the_saddle": "Ru–N 3.60 Å", "log10_prefactor": 13.2}, {"step": "AlH* + Me-amd* → AlH(Me-amd)*", "times": "2", "rev-vdW-DF2": [-0.28, 0.31, 8.9, 9.5, 9.9], "r²SCAN+rVV10": [-0.24, 0.38, 8.2, 8.9, 9.4], "optB88-vdW": [-0.41, 0.25, 9.6, 10.0, 10.4], "RPBE": [-1.27, 0.34, 8.6, 9.3, 9.7], "bonds_at_the_saddle": "Al–N 2.46 Å", "log10_prefactor": 12.3}, {"step": "Ru(CO)* → Ru* + CO*", "rev-vdW-DF2": [-0.19, 0.27, 10.0, 10.5, 10.9], "r²SCAN+rVV10": [-0.21, 0.27, 9.9, 10.5, 10.8], "optB88-vdW": [-0.22, 0.26, 10.1, 10.5, 10.9], "RPBE": [-0.22, 0.31, 9.6, 10.2, 10.6], "bonds_at_the_saddle": "Ru–C 2.84 Å", "log10_prefactor": 12.9}, {"step": "CO* → CO(g)", "times": "2", "rev-vdW-DF2": [2.03, 2.03, -5.3, -1.7, 0.8], "r²SCAN+rVV10": [2.22, 2.22, -7.3, -3.4, -0.6], "optB88-vdW": [1.99, 1.99, -4.8, -1.3, 1.1], "RPBE": [1.65, 1.65, -1.2, 1.7, 3.7], "log10_prefactor": 16.2}, {"step": "Ru* → Ru(s)", "reaction_energy_eV": {"rev-vdW-DF2": -1.34, "r²SCAN+rVV10": -1.37, "optB88-vdW": -1.26, "RPBE": -1.24}}]}, {"dose": "AlH3(N(CH3)3)", "sum": "2 AlH3(N(CH3)3)(g) + 2 AlH(Me-amd)* → 2 AlH2(Me-amd)(g) + 2 AlH* + 2 N(CH3)3(g) + H2(g)", "steps": [{"step": "AlH3(N(CH3)3)(g) → AlH3(N(CH3)3)*", "times": "2", "rev-vdW-DF2": [-4.16, 0.0, 4.9, 4.9, 4.9], "r²SCAN+rVV10": [-4.76, 0.0, 4.9, 4.9, 4.9], "optB88-vdW": [-3.97, 0.0, 4.9, 4.9, 4.9], "RPBE": [-3.03, 0.0, 4.9, 4.9, 4.9]}, {"step": "AlH3(N(CH3)3)* → AlH2(N(CH3)3)* + H*", "times": "2", "rev-vdW-DF2": [-0.02, 0.1, 13.0, 13.1, 13.1], "r²SCAN+rVV10": [0.0, 0.11, 12.9, 13.0, 13.1], "optB88-vdW": [0.01, 0.12, 12.8, 12.9, 13.1], "RPBE": [-0.02, 0.12, 12.8, 13.0, 13.1], "bonds_at_the_saddle": "Al–H 2.52 Å", "log10_prefactor": 14.0}, {"step": "AlH2(N(CH3)3)* → AlH(N(CH3)3)* + H*", "times": "2", "rev-vdW-DF2": [-0.03, 0.1, 12.8, 13.0, 13.1], "r²SCAN+rVV10": [-0.01, 0.12, 12.7, 12.8, 13.0], "optB88-vdW": [0.01, 0.13, 12.6, 12.8, 12.9], "RPBE": [-0.03, 0.11, 12.7, 12.9, 13.0], "bonds_at_the_saddle": "Al–H 2.55 Å", "log10_prefactor": 13.9}, {"step": "AlH(Me-amd)* + H* → AlH2(Me-amd)*", "times": "2", "rev-vdW-DF2": [0.11, 0.15, 12.1, 12.4, 12.7], "r²SCAN+rVV10": [0.1, 0.14, 12.2, 12.5, 12.7], "optB88-vdW": [0.09, 0.13, 12.4, 12.6, 12.8], "RPBE": [0.02, 0.06, 13.0, 13.1, 13.1], "bonds_at_the_saddle": "Al–H 2.35 Å", "log10_prefactor": 13.7}, {"step": "AlH2(Me-amd)* → AlH2(Me-amd)(g)", "times": "2", "rev-vdW-DF2": [3.61, 3.61, -20.6, -14.1, -9.5], "r²SCAN+rVV10": [4.09, 4.09, -25.7, -18.3, -13.1], "optB88-vdW": [3.5, 3.5, -19.5, -13.1, -8.7], "RPBE": [2.63, 2.63, -10.2, -5.5, -2.2], "log10_prefactor": 17.7}, {"step": "AlH(N(CH3)3)* → AlH* + N(CH3)3*", "times": "2", "rev-vdW-DF2": [0.45, 1.26, 0.8, 3.0, 4.6], "r²SCAN+rVV10": [0.47, 1.41, -0.8, 1.7, 3.4], "optB88-vdW": [0.45, 1.22, 1.1, 3.3, 4.8], "RPBE": [1.04, 1.3, 0.3, 2.6, 4.2], "bonds_at_the_saddle": "Al–N 3.30 Å", "log10_prefactor": 14.0}, {"step": "N(CH3)3* → N(CH3)3(g)", "times": "2", "rev-vdW-DF2": [1.3, 1.3, 3.8, 6.1, 7.6], "r²SCAN+rVV10": [1.56, 1.56, 1.1, 3.9, 5.7], "optB88-vdW": [1.35, 1.35, 3.3, 5.7, 7.3], "RPBE": [0.08, 0.08, 13.0, 13.1, 13.1], "log10_prefactor": 17.5}, {"step": "2 H* → H2*", "rev-vdW-DF2": [0.71, 0.75, 5.9, 7.5, 8.5], "r²SCAN+rVV10": [0.77, 0.79, 5.4, 7.0, 8.2], "optB88-vdW": [0.67, 0.72, 6.4, 7.9, 8.9], "RPBE": [0.66, 0.7, 6.5, 7.9, 9.0], "bonds_at_the_saddle": "H–H 1.18 Å", "log10_prefactor": 14.1}, {"step": "H2* → H2(g)", "rev-vdW-DF2": [0.52, 0.52, 9.1, 9.9, 10.5], "r²SCAN+rVV10": [0.69, 0.69, 7.3, 8.5, 9.3], "optB88-vdW": [0.44, 0.44, 9.9, 10.6, 11.1], "RPBE": [0.28, 0.28, 11.6, 12.0, 12.3], "log10_prefactor": 14.5}]}]}, "competing_reactions": {"fastest_steps_of_each_reactant_and_ligand": {"Ru(Me-amd)2(CO)2*": [{"step": "Ru(Me-amd)2(CO)2* → Ru(Me-amd)(CO)2* + Me-amd*", "values": "as above"}, {"step": "Ru(Me-amd)2(CO)2* → Ru(Me-amd)2(CO)* + CO*", "rev-vdW-DF2": [-0.34, 0.25, 10.2, 10.6, 10.9], "r²SCAN+rVV10": [-0.25, 0.33, 9.3, 9.9, 10.3], "optB88-vdW": [-0.28, 0.25, 10.2, 10.6, 10.9], "RPBE": [-0.29, 0.36, 9.1, 9.7, 10.1], "bonds_at_the_saddle": "Ru–C 2.19 Å", "log10_prefactor": 12.8}, {"step": "Ru(Me-amd)2(CO)2* → Ru(CH3NC(CH3)NCH2)(Me-amd)(CO)2* + H*", "rev-vdW-DF2": [-0.48, 0.41, 9.9, 10.5, 10.9], "r²SCAN+rVV10": [-0.49, 0.45, 9.4, 10.1, 10.6], "optB88-vdW": [-0.4, 0.49, 9.0, 9.7, 10.3], "RPBE": [-0.42, 0.46, 9.3, 10.0, 10.5], "bonds_at_the_saddle": "C–H 1.45 Å", "log10_prefactor": 14.1}, {"step": "Ru(Me-amd)2(CO)2* → Ru(Me-amd)2(CO)2(g)", "rev-vdW-DF2": [4.72, 4.72, -25.3, -16.6, -10.4], "r²SCAN+rVV10": [5.53, 5.53, -33.9, -23.7, -16.5], "optB88-vdW": [4.61, 4.61, -24.2, -15.6, -9.6], "RPBE": [0.78, 0.78, 13.0, 13.1, 13.1], "log10_prefactor": 24.9}], "AlH3(N(CH3)3)*": [{"step": "AlH3(N(CH3)3)* → AlH2(N(CH3)3)* + H*", "values": "as above"}, {"step": "AlH3(N(CH3)3)* → AlH2(N(CH3)3)* + H*, with no saddle by assumption", "note": "Many starts of AlH3(N(CH3)3)* fell apart as they relaxed on the learned potential PET-MAD, so the simulation lets it split and rejoin with no saddle, beside any path that has one. DFT didn't test that.", "reaction_energy_eV": {"rev-vdW-DF2": -0.02, "r²SCAN+rVV10": 0.0, "optB88-vdW": 0.01, "RPBE": -0.02}}, {"step": "AlH3(N(CH3)3)* → AlH3* + N(CH3)3*", "rev-vdW-DF2": [0.56, 1.38, 0.0, 2.5, 4.2], "r²SCAN+rVV10": [0.62, 1.58, -2.2, 0.7, 2.7], "optB88-vdW": [0.52, 1.28, 1.1, 3.3, 4.9], "RPBE": [0.96, 1.2, 1.9, 4.0, 5.5], "bonds_at_the_saddle": "Al–N 3.50 Å", "log10_prefactor": 14.6}, {"step": "AlH3(N(CH3)3)* → AlH3(N(CH3)3)(g)", "rev-vdW-DF2": [4.16, 4.16, -26.1, -18.5, -13.2], "r²SCAN+rVV10": [4.76, 4.76, -32.4, -23.8, -17.7], "optB88-vdW": [3.97, 3.97, -24.0, -16.8, -11.7], "RPBE": [3.03, 3.03, -14.0, -8.5, -4.7], "log10_prefactor": 18.1}], "Me-amd*": [{"step": "Me-amd* → CH3NC(CH3)NCH2* + H*", "rev-vdW-DF2": [-0.42, 0.44, 10.0, 10.6, 11.1], "r²SCAN+rVV10": [-0.42, 0.48, 9.7, 10.3, 10.8], "optB88-vdW": [-0.33, 0.54, 9.0, 9.8, 10.4], "RPBE": [-0.32, 0.51, 9.3, 10.0, 10.5], "bonds_at_the_saddle": "C–H 1.50 Å", "log10_prefactor": 14.5}], "CO*": [{"step": "CO* → CO(g)", "values": "as above"}, {"step": "CO* → C* + O*", "rev-vdW-DF2": [-0.25, 2.03, -8.7, -5.1, -2.5], "r²SCAN+rVV10": [-0.44, 2.07, -9.1, -5.4, -2.8], "optB88-vdW": [-0.18, 2.13, -9.8, -5.9, -3.2], "RPBE": [0.21, 2.42, -12.9, -8.5, -5.4], "bonds_at_the_saddle": "C–O 1.77 Å", "log10_prefactor": 12.8}], "N(CH3)3*": [{"step": "N(CH3)3* → CH3N(CH2)CH3* + H*", "rev-vdW-DF2": [-0.4, 0.64, 7.4, 8.4, 9.0], "r²SCAN+rVV10": [-0.47, 0.66, 7.2, 8.2, 8.9], "optB88-vdW": [-0.24, 0.75, 6.2, 7.4, 8.2], "RPBE": [-0.15, 0.77, 6.0, 7.2, 8.1], "bonds_at_the_saddle": "C–H 1.51 Å", "log10_prefactor": 14.0}, {"step": "N(CH3)3* → N(CH3)3(g)", "values": "as above"}]}, "the_precursor_alone": {"about": "One dose and purge of the precursor on the clean face at 400 °C, in rev-vdW-DF2's simulation.", "gases_given_off_less_taken_up_per_nm2": {"H2(g)": 21, "HCN(g)": 12, "CO(g)": 6.1, "Ru(Me-amd)2(CO)2(g)": -3.0, "C2H2(g)": 0.016}, "left_on_each_nm2": {"C2*": 5.8, "C*": 0.15, "CHC*": 0.15, "CH*": 0.098}, "one_of_its_routes": "Ru(Me-amd)2(CO)2(g) → Ru(s) + 4 HCN(g) + 2 CO(g) + 7 H2(g) + 2 C2*", "steps": [{"step": "Ru(Me-amd)2(CO)2(g) → Ru(Me-amd)2(CO)2*", "values": "as above"}, {"step": "Ru(Me-amd)2(CO)2* → Ru(Me-amd)(CO)2* + Me-amd*", "values": "as above"}, {"step": "Ru(Me-amd)(CO)2* → Ru(Me-amd)(CO)* + CO*", "values": "as above"}, {"step": "Ru(Me-amd)(CO)* → Ru(CO)* + Me-amd*", "values": "as above"}, {"step": "Me-amd* → CH3NC(CH3)NCH2* + H*", "times": "2", "values": "as above"}, {"step": "CH3NC(CH3)NCH2* → CH3NC(CH3)NCH* + H*", "times": "2", "rev-vdW-DF2": [-0.17, 0.47, 9.4, 10.0, 10.5], "r²SCAN+rVV10": [-0.23, 0.43, 9.7, 10.3, 10.8], "optB88-vdW": [-0.07, 0.56, 8.4, 9.2, 9.8], "RPBE": [-0.11, 0.51, 8.9, 9.7, 10.2], "bonds_at_the_saddle": "C–H 1.53 Å", "log10_prefactor": 14.1}, {"step": "CH3NC(CH3)NCH* → CH3NC(CH3)NC* + H*", "times": "2", "rev-vdW-DF2": [-0.12, 0.59, 8.0, 8.8, 9.5], "r²SCAN+rVV10": [-0.23, 0.51, 8.7, 9.5, 10.0], "optB88-vdW": [-0.08, 0.63, 7.4, 8.4, 9.1], "RPBE": [-0.24, 0.55, 8.4, 9.2, 9.7], "bonds_at_the_saddle": "C–H 1.45 Å", "log10_prefactor": 14.0}, {"step": "CH3NC(CH3)NC* → CH2NC(CH3)NC* + H*", "times": "2", "rev-vdW-DF2": [-0.36, 0.4, 10.1, 10.6, 10.9], "r²SCAN+rVV10": [-0.37, 0.43, 9.8, 10.3, 10.7], "optB88-vdW": [-0.26, 0.5, 9.0, 9.7, 10.2], "RPBE": [-0.19, 0.55, 8.5, 9.3, 9.8], "bonds_at_the_saddle": "C–H 1.55 Å", "log10_prefactor": 14.1}, {"step": "CH2NC(CH3)NC* → CHNC(CH3)NC* + H*", "times": "2", "rev-vdW-DF2": [-0.36, 0.27, 11.5, 11.8, 12.0], "r²SCAN+rVV10": [-0.37, 0.27, 11.5, 11.8, 12.0], "optB88-vdW": [-0.26, 0.36, 10.5, 10.9, 11.3], "RPBE": [-0.25, 0.36, 10.5, 11.0, 11.3], "bonds_at_the_saddle": "C–H 1.59 Å", "log10_prefactor": 14.1}, {"step": "CHNC(CH3)NC* → CNC(CH3)NC* + H*", "times": "2", "rev-vdW-DF2": [-0.25, 0.38, 10.2, 10.7, 11.0], "r²SCAN+rVV10": [-0.33, 0.17, 12.4, 12.5, 12.6], "optB88-vdW": [-0.22, 0.47, 9.2, 9.8, 10.3], "RPBE": [-0.37, 0.57, 8.1, 8.9, 9.6], "bonds_at_the_saddle": "C–H 1.50 Å", "log10_prefactor": 14.0}, {"step": "CNC(CH3)NC* → CNC(CH2)NC* + H*", "times": "2", "rev-vdW-DF2": [0.04, 0.83, 4.1, 5.4, 6.3], "r²SCAN+rVV10": [-0.16, 0.68, 5.8, 6.7, 7.5], "optB88-vdW": [0.24, 1.04, 2.0, 3.6, 4.8], "RPBE": [0.69, 1.44, -2.3, 0.1, 1.8], "bonds_at_the_saddle": "C–H 1.53 Å", "log10_prefactor": 12.7}, {"step": "CNC(CH2)NC* → CH2CNC* + CN*", "times": "2", "rev-vdW-DF2": [0.17, 1.08, 2.7, 4.6, 6.0], "r²SCAN+rVV10": [0.11, 1.14, 2.1, 4.1, 5.6], "optB88-vdW": [0.14, 1.07, 2.8, 4.7, 6.1], "RPBE": [0.07, 1.06, 2.9, 4.8, 6.2], "bonds_at_the_saddle": "N–C 2.01 Å", "log10_prefactor": 14.1}, {"step": "CH2CNC* → CH2C* + CN*", "times": "2", "rev-vdW-DF2": [-0.73, 0.45, 9.0, 9.8, 10.4], "r²SCAN+rVV10": [-0.88, 0.46, 8.9, 9.7, 10.3], "optB88-vdW": [-0.78, 0.44, 9.1, 9.9, 10.4], "RPBE": [-0.82, 0.43, 9.2, 10.0, 10.5], "bonds_at_the_saddle": "N–C 1.83 Å", "log10_prefactor": 13.8}, {"step": "Ru(CO)* → Ru* + CO*", "values": "as above"}, {"step": "CH2C* → CHC* + H*", "times": "2", "rev-vdW-DF2": [-0.1, 0.81, 6.2, 7.5, 8.4], "r²SCAN+rVV10": [-0.18, 0.77, 6.6, 7.8, 8.7], "optB88-vdW": [0.03, 0.94, 4.8, 6.3, 7.4], "RPBE": [0.05, 0.93, 4.9, 6.4, 7.4], "bonds_at_the_saddle": "C–H 1.48 Å", "log10_prefactor": 14.6}, {"step": "CHC* → C2* + H*", "times": "2", "rev-vdW-DF2": [0.48, 1.31, 0.7, 2.9, 4.5], "r²SCAN+rVV10": [0.42, 1.31, 0.7, 2.9, 4.5], "optB88-vdW": [0.52, 1.35, 0.3, 2.6, 4.2], "RPBE": [0.55, 1.37, 0.0, 2.4, 4.0], "bonds_at_the_saddle": "C–H 1.60 Å", "log10_prefactor": 14.4}, {"step": "CN* + H* → HCN*", "times": "4", "rev-vdW-DF2": [0.1, 0.85, 4.3, 5.9, 7.0], "r²SCAN+rVV10": [0.2, 0.9, 3.7, 5.4, 6.6], "optB88-vdW": [0.11, 0.86, 4.2, 5.8, 6.9], "RPBE": [0.16, 0.84, 4.4, 6.0, 7.1], "bonds_at_the_saddle": "C–H 1.47 Å", "log10_prefactor": 13.4}, {"step": "HCN* → HCN(g)", "times": "4", "rev-vdW-DF2": [2.05, 2.05, -4.6, -0.9, 1.7], "r²SCAN+rVV10": [2.3, 2.3, -7.3, -3.1, -0.2], "optB88-vdW": [1.86, 1.86, -2.7, 0.7, 3.1], "RPBE": [1.21, 1.21, 4.3, 6.4, 8.0], "log10_prefactor": 17.1}, {"step": "CO* → CO(g)", "times": "2", "values": "as above"}, {"step": "2 H* → H2*, with no saddle by assumption", "times": "7", "note": "Many starts of H2* fell apart as they relaxed on the learned potential PET-MAD, so the simulation lets it split and rejoin with no saddle, beside any path that has one. DFT didn't test that.", "reaction_energy_eV": {"rev-vdW-DF2": 0.71, "r²SCAN+rVV10": 0.77, "optB88-vdW": 0.67, "RPBE": 0.66}}, {"step": "H2* → H2(g)", "times": "7", "values": "as above"}, {"step": "Ru* → Ru(s)", "values": "as above"}]}, "by_thermodynamics": {"about": "Each reactant's most favourable overall reaction by itself or with the film, whatever its rate, among the calculated solids and this network's gases, by rev-vdW-DF2's free energy at 300 °C.", "Ru(Me-amd)2(CO)2": {"reaction": "Ru(Me-amd)2(CO)2(g) → Ru(s) + 9/2 C(s) + CO2(g) + 2 N2(g) + 9/2 CH4(g)", "electronic energy, and free energy at 200, 300 and 400 °C with each gas at 1 bar, in eV": {"rev-vdW-DF2": [-3.36, -7.7, -8.5, -9.28], "r²SCAN+rVV10": [-3.4, -7.74, -8.54, -9.33], "optB88-vdW": [-3.38, -7.72, -8.52, -9.3], "RPBE": [-4.24, -8.58, -9.38, -10.17]}, "agreement": "The functionals agree on the sign at 300 °C, where they differ by up to 0.88 eV, or 10% of its mean size."}, "AlH3(N(CH3)3)": {"reaction": "AlH3(N(CH3)3)(g) → AlN(s) + 3 CH4(g)", "electronic energy, and free energy at 200, 300 and 400 °C with each gas at 1 bar, in eV": {"rev-vdW-DF2": [-4.87, -5.97, -6.21, -6.44], "r²SCAN+rVV10": [-5.29, -6.39, -6.63, -6.86], "optB88-vdW": [-4.94, -6.04, -6.27, -6.5], "RPBE": [-4.98, -6.09, -6.32, -6.55]}, "agreement": "The functionals agree on the sign at 300 °C, where they differ by up to 0.42 eV, or 7% of its mean size."}}, "decomposition_in_the_gas": {"method": "Single points in Gaussian bases in our DFT code, on PBE0-D3(BJ) structures, for the single steps that a search with the learned potential OrbMol-v2 found likeliest. Saddles have transition-state theory's rates, and bonds that break without one a ceiling, from rejoining at every collision. The rates are for 10 Pa of the vapour in 100 Pa of N2, and are forward ones alone, so less is lost where the products rejoin. Surfaces, chains and routes of several steps aren't counted, and can be far faster. Against 5 measured rates of silanes' and aluminium alkyls' eliminations at high pressure, the rates were off by a mean factor of 18.1 in ωB97M-V, 19.8 in PBE0-D3(BJ) and 86.0 in r²SCAN-D4. As free-energy barriers, in ωB97M-V, 8 differences between them of over 0.2 eV (0.68 on average) were 29% off, and 100% had the right sign. So ωB97M-V missed our pass mark (tenfold, with differences under 50% off and 85% right in sign). No transition metal's rate was checked, nor the slowing at low pressure. These rates aren't in the simulation.", "Ru(Me-amd)2(CO)2": {"fastest_at_400_°C": "Ru(Me-amd)2(CO)2 → Ru(Me-amd)2(CO) + CO", "log10 of a ceiling on the calculated channels' forward rate per second at 200, 300 and 400 °C": {"ωB97M-V": [0.5, 3.6, 5.7], "PBE0-D3(BJ)": [-1.7, 1.6, 4.0], "r²SCAN-D4": [-1.7, 2.1, 3.8], "ωB97M(2)": [-1.5, 2.0, 4.4], "CCSD(T)": [-0.5, 2.7, 5.0]}}, "AlH3(N(CH3)3)": {"fastest_at_400_°C": "AlH3(N(CH3)3) → AlH3 + N(CH3)3", "log10 of a ceiling on the calculated channels' forward rate per second at 200, 300 and 400 °C": {"ωB97M-V": [2.3, 4.2, 5.3], "PBE0-D3(BJ)": [2.3, 4.2, 5.3], "r²SCAN-D4": [2.0, 4.1, 5.2], "ωB97M(2)": [2.2, 4.2, 5.3], "CCSD(T)": [2.1, 4.1, 5.3]}}}}, "simulated_growth": {"about": "Simulated every 25 °C. Growth is the metal's atoms a nm² in the last cycle, and counts from 0.15. It's unlimited, as in chemical vapour deposition, if it's over 30 or if a dose of the precursor by itself still deposits over a quarter as much after 200 to 1,900 s of it, on the shared steps, which lack any traps or routes that this cycle's add. That deposit may then still be changing, by tenfold or more. What one reactant deposits otherwise is named at about that share, and etching is a net loss of the metal. Such rates assume an endless supply of gas. Self-limited growth needn't be saturated, since the cycle may clear the residues that stop a reactant by itself. A window is where growth is self-limited, the metal's share of the deposit is within 9 at.% of the film's, the precursor doesn't go on depositing with its residues, and no foreign solid is named. One is named only if it's favoured at the end of every dose (in unlimited growth, of the precursor's), among the elements and the incomplete set of compounds, nearly all binary, that were calculated. The face also has to hold over one atom a nm² of each of its foreign elements, even if only in whole ligands, so a solid may be favoured within a window too. Of several, the one that gains most for each of its atoms is named, though another may be more stable. All four functionals put every checked deposition from a halide, a carbonyl or RuO4 too far uphill, by about half of its enthalpy's mean size, so a lack of growth, or etching, may be false even where they agree.", "doubt": "As the precursor lands, a ligand already lets go of much of its hold on the metal, so its binding includes that, and its first barriers aren't those of the whole molecule. Whether a search finds such a form is partly chance, and can make similar precursors' binding differ by over 2 eV. The precursor's carbon has no sink in the model's main runs, so any that stays shuts the face, and limits the growth by assumption. A lack of deposition by the precursor alone, or a window's upper end, is therefore no sign that it's stable. In the other limit, if its carbon can also become graphite with no barrier, which may be too easy, the precursor alone first goes on depositing at 175 °C in rev-vdW-DF2. Only bare C atoms and chains become graphite, so any other fragments can jam the face, and delay that by over 100 K.", "rev-vdW-DF2": {"outcomes": {"50 °C": "no growth of Ru, with solid AlN favoured", "75 °C": "no growth of Ru, with solid AlN favoured; the co-reactant by itself, from the clean face, goes on depositing its own metal", "100 to 275 °C": "the cycles deposit an excess of the co-reactant's metal, with solid AlN favoured; the co-reactant by itself, from the clean face, goes on depositing its own metal", "300 to 425 °C": "the cycles deposit an excess of the co-reactant's metal, off the film's composition, with solid AlN favoured; the co-reactant by itself, from the clean face, goes on depositing its own metal", "450 to 550 °C": "the cycles deposit an excess of the co-reactant's metal, with solid AlN favoured; the co-reactant by itself, from the clean face, goes on depositing its own metal", "575 to 650 °C": "the cycles deposit an excess of the co-reactant's metal, off the film's composition, with solid AlN favoured; the co-reactant by itself, from the clean face, goes on depositing its own metal"}, "°C": [100, 150, 200, 250, 300, 350, 400], "Ru in a cycle": [0, 0, 0, 0.018, 0.23, 0.32, 0.23], "Al in a cycle": [2.1, 120, 2800, 35000, 280000, 1600000, 7300000], "Ru from the precursor alone, with no sink for its carbon": [0, 0.017, 0, 0, 0, 0, 0], "Ru from the precursor alone, if its residues can form solids, and its carbon graphite, with no barrier": [0, 0.079, 0.54, 6.2, 36, 13, 52], "atoms from AlH3(N(CH3)3) alone, in one dose after a long exposure of the clean face": [2.5, 120, 2800, 35000, 280000, 1600000, 7300000], "C left in broken ligands by its first dose": [12, 14, 12, 13, 13, 12, 12], "at_75_°C_where_the_cycles_give_no_growth": {"left_on_each_nm2": {"Al*": 16, "H*": 4.0, "Al(N(CH3)3)*": 3.3, "CNC(CH3)NC*": 2.4}, "most_limiting_step": "The face is still slowly filling with C and N, of which the doses remove less than they bring."}}, "r²SCAN+rVV10": {"outcomes": {"50 to 100 °C": "no growth of Ru, with solid AlN favoured", "125 °C": "no growth of Ru, with solid AlN favoured; the co-reactant by itself, from the clean face, goes on depositing its own metal", "150 to 300 °C": "the cycles deposit an excess of the co-reactant's metal, with solid AlN favoured; the co-reactant by itself, from the clean face, goes on depositing its own metal", "325 to 650 °C": "the cycles deposit an excess of the co-reactant's metal, off the film's composition, with solid AlN favoured; the co-reactant by itself, from the clean face, goes on depositing its own metal"}, "°C": [100, 150, 200, 250, 300, 350, 400], "Ru in a cycle": [0, 0, 0, 0, 0.062, 0.42, 0.64], "Al in a cycle": [0, 1.4, 38, 880, 10000, 80000, 450000], "Ru from the precursor alone, with no sink for its carbon": [0, 0, 0.011, 0, 0, 0, 0], "Ru from the precursor alone, if its residues can form solids, and its carbon graphite, with no barrier": [0, 0, 0.25, 0.6, 3.6, 13, 56], "atoms from AlH3(N(CH3)3) alone, in one dose after a long exposure of the clean face": [0, 1.6, 38, 880, 10000, 80000, 450000], "C left in broken ligands by its first dose": [12, 12, 15, 12, 13, 13, 12], "at_125_°C_where_the_cycles_give_no_growth": {"left_on_each_nm2": {"Al*": 16, "H*": 4.3, "CNC(CH2)NC*": 3.9, "Al(N(CH3)3)*": 3.0}, "most_limiting_step": "The face is still slowly filling with C and N, of which the doses remove less than they bring."}}, "optB88-vdW": {"outcomes": {"50 °C": "no growth of Ru, with solid AlN favoured", "75 °C": "no growth of Ru, with solid AlN favoured; the co-reactant by itself, from the clean face, goes on depositing its own metal", "100 to 250 °C": "the cycles deposit an excess of the co-reactant's metal, with solid AlN favoured; the co-reactant by itself, from the clean face, goes on depositing its own metal", "275 to 650 °C": "the cycles deposit an excess of the co-reactant's metal, off the film's composition, with solid AlN favoured; the co-reactant by itself, from the clean face, goes on depositing its own metal"}, "°C": [100, 150, 200, 250, 300, 350, 400], "Ru in a cycle": [0, 0, 0, 0.068, 0.69, 0.97, 0.88], "Al in a cycle": [8.8, 420, 8500, 97000, 710000, 3800000, 11000000], "Ru from the precursor alone, with no sink for its carbon": [0, 0.0065, 0, 0, 0, 0, 0], "Ru from the precursor alone, if its residues can form solids, and its carbon graphite, with no barrier": [0, 0.017, 0.71, 3.5, 60, 620, 3600], "atoms from AlH3(N(CH3)3) alone, in one dose after a long exposure of the clean face": [9.7, 420, 8500, 97000, 710000, 3800000, 11000000], "C left in broken ligands by its first dose": [12, 15, 9.5, 13, 12, 12, 12], "at_75_°C_where_the_cycles_give_no_growth": {"left_on_each_nm2": {"Al*": 16, "CNC(CH3)NC*": 3.7, "Al(N(CH3)3)*": 3.3, "H*": 2.8}, "most_limiting_step": "The face is still slowly filling with C and N, of which the doses remove less than they bring."}}, "RPBE": {"outcomes": {"50 °C": "no growth of Ru, with solid AlN favoured", "75 °C": "no growth of Ru, with solid RuAl favoured", "100 °C": "no growth of Ru, with solid AlN favoured; the co-reactant by itself, from the clean face, goes on depositing its own metal", "125 to 175 °C": "the cycles deposit an excess of the co-reactant's metal, with solid AlN favoured; the co-reactant by itself, from the clean face, goes on depositing its own metal", "200 °C": "the cycles deposit an excess of the co-reactant's metal, with solid RuAl2 favoured; the co-reactant by itself, from the clean face, goes on depositing its own metal", "225 to 300 °C": "the cycles deposit an excess of the co-reactant's metal, with solid Ru2Al3 favoured; the co-reactant by itself, from the clean face, goes on depositing its own metal", "325 to 350 °C": "the cycles deposit an excess of the co-reactant's metal, with solid RuAl2 favoured; the co-reactant by itself, from the clean face, goes on depositing its own metal", "375 to 650 °C": "the cycles deposit an excess of the co-reactant's metal, with solid Ru2Al3 favoured; the co-reactant by itself, from the clean face, goes on depositing its own metal"}, "°C": [100, 150, 200, 250, 300, 350, 400], "Ru in a cycle": [0, 0, 0, 0, 0, 0, 0], "Al in a cycle": [0.72, 43, 1100, 15000, 130000, 810000, 3800000], "Ru from the precursor alone, with no sink for its carbon": [0, 0, 0, 0, 0, 0, 0], "Ru from the precursor alone, if its residues can form solids, and its carbon graphite, with no barrier": [0, 0, 0, 0, 0, 0, 0], "atoms from AlH3(N(CH3)3) alone, in one dose after a long exposure of the clean face": [0.73, 43, 1100, 15000, 130000, 810000, 3800000], "C left in broken ligands by its first dose": [3.2, 3.2, 2.6, 2.3, 1.2, 0.72, 0.45], "at_100_°C_where_the_cycles_give_no_growth": {"left_on_each_nm2": {"Al*": 16, "Al(N(CH3)3)*": 3.4, "CNC(CH3)NC*": 1.4, "CO*": 1.1}, "most_limiting_step": "The face is still slowly filling with C and N, of which the doses remove less than they bring."}}, "rev-vdW-DF2, if every adsorbate crowds every other": {"50 °C": "no growth of Ru, with solid RuAl favoured", "75 to 150 °C": "no growth of Ru, with solid AlN favoured", "175 to 250 °C": "no growth of Ru, with solid C favoured", "275 °C": "no growth of Ru, with solid AlN favoured", "300 to 650 °C": "no growth of Ru, with solid Ru2Al3 favoured"}}, "one_simulated_cycle": {"about": "Cycle 9 of rev-vdW-DF2's simulation at 300 °C, on each nm². Only the largest amounts are given.", "doses": [{"dose": "Ru(Me-amd)2(CO)2", "gases_given_off_less_taken_up": {"H2(g)": 0.97, "CO(g)": 0.45, "HCN(g)": 0.36, "Ru(Me-amd)2(CO)2(g)": -0.23, "N(CH3)3(g)": 0.032}, "left_after_its_purge": {"Al*": 16, "Al(N(CH3)3)*": 3.1, "CHC*": 2.5, "C2*": 2.3, "CH*": 2.3, "AlH*": 0.21}}, {"dose": "AlH3(N(CH3)3)", "gases_given_off_less_taken_up": {"H2(g)": 420000, "AlH3(N(CH3)3)(g)": -280000, "N(CH3)3(g)": 280000, "C2H4(g)": 0.58, "HCN(g)": 0.54, "AlH2(Me-amd)(g)": 0.15}, "left_after_its_purge": {"Al*": 16, "Al(N(CH3)3)*": 3.1, "CHC*": 2.6, "C2*": 2.1, "CH*": 1.8, "AlH*": 0.5}}]}, "simulated_window_up_to_400_°C": {"rev-vdW-DF2": "none", "r²SCAN+rVV10": "none", "optB88-vdW": "none", "RPBE": "none", "agreement": "No functional has one.", "rev-vdW-DF2, if every adsorbate crowds every other": "none"}}